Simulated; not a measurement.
{"formula": "Er5Si4", "space_group": "P2_1/c", "property": "magnetic ground state among collinear orders", "method": {"name": "r²SCAN", "program": "our DFT code", "known_error": "On metals with no moment on V to Ni or in an f shell in our tests, it told rightly whether a magnet has a net moment or is an antiferromagnet in 4 of 7, gave moments to 7 of 18 that have no magnetic order, and made weak magnets' moments several times too large. Its competing phases and elements may have used any of our builds. Put on one zero, their energies agreed within 0.13 meV per atom in nine of ten, but about one magnetic run in fifty ended in another state."}, "notes": ["The moments are spins alone, and a site's is that within a sphere whose radius is about 0.4 of its atom's shortest bond.", "A label such as Er4 counts that element's sites, in the structure's order.", "The polarisation is averaged over about 0.1 eV.", "Er is calculated as trivalent, with its 4f electrons held in the core, so their moment and levels are left out. Its PAW file is pslibrary's, regenerated with an added f projector that was set by agreement with VASP."], "caution": "Some of these results are doubtful; see the notes after them.", "values": {"magnetic_order_without_4f_moments": "ferromagnetic", "kind_of_order_is_decided_in_this_method": false, "net_moment_without_4f_moments_μB_per_formula_unit": 0.32, "magnetisation_without_4f_moments_T": 0.019, "site_moments_without_4f_moments_μB": {"Er4": 0.03, "Er5": 0.06}, "spin_polarisation_at_fermi_level_percent_without_4f_moments": 18, "list_of_orders": [{"order": "parallel spins", "energy_meV_per_magnetic_atom": 0}, {"order": "no moments", "energy_meV_per_magnetic_atom": 2.7}]}, "structure": {"cell": {"a": 14.428, "b": 7.573, "c": 7.414, "beta": 94.03}, "sites": [["Er", "4e", 0.1011, 0.1802, 0.4902], ["Er", "4e", 0.1193, 0.6641, 0.6397], ["Er", "4e", 0.2459, 0.0034, 0.8234], ["Er", "4e", 0.3778, 0.678, 0.6721], ["Er", "4e", 0.3988, 0.1835, 0.5216], ["Si", "4e", 0.0428, 0.5331, 0.2901], ["Si", "4e", 0.2518, 0.6092, 0.9517], ["Si", "4e", 0.2521, 0.1303, 0.2084], ["Si", "4e", 0.4588, 0.5276, 0.3536]], "relaxed_in": "r²SCAN", "starting_structure": "a measured one from the Crystallography Open Database"}, "ground_state": {"method": "r²SCAN", "program": "our DFT code", "energy_above_hull_meV_per_atom": 18}, "notes_on_the_results": {"notes": ["By their coarse meshes of k-points, the list's energies can be several meV off.", "Its only moments lie outside the 4f shells of Er. The real crystal's order would be set by the 4f moments, which are left out.", "The magnetic order is undecided, since the lowest states are too close to rank with confidence. One of them has no moments, and the values are for another. DFT often gives a metal weak moments, outside its 4f shells, that the real one lacks, so this one's may not be real. In the real crystal, ordered 4f spins can induce such weak moments, and set their order.", "This is the lowest state found from nine collinear starts. The list's distances and energies, per magnetic atom, are from rougher runs with fewer k-points, on the structure relaxed from parallel spins. With the full k-points, and relaxed only where that promised a gain, the best other state lies 3.2 meV per magnetic atom higher. Most of the moment lies outside the spheres of the atoms that count as magnetic, so these energies aren't couplings between those atoms' spins. The atoms that count as magnetic here are 2/5 of the Er."]}}